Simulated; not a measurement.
{"material": "amorphous Pr₀.₇Ga₀.₃O₁.₅ on GaN", "family": "amorphous insulators on GaN and silicon carbide", "design": {"channel": "GaN", "host": "Pr", "guest": "Ga", "share": 0.3, "nitrogen": 0}, "what": "one periodic stack of amorphous Pr₀.₇Ga₀.₃O₁.₅ and GaN(0001), with two interfaces", "formula": "Ga132Pr28H18N120O69", "method": "Quenched from the melt with the learned potential PET-MAD, and partly relaxed in r²SCAN (our DFT code) with the channel's inner planes held. The barriers use this stack's line-up, HSE06 edges for the channel, and dielectric-dependent PBE0 edges for the vibrating glass. The channel is two mirrored halves, whose backs are capped with hydrogen and face each other across a gap.", "check_against_measurements": {"summary": "Barriers for holes were compared with 18 photoemission values from three groups, mostly of simple oxides on GaN. A change of insulator within one group's values was 0.63 eV off, against 1.03 eV for predicting no change, but among the metal oxides alone it was hardly better than predicting no change. Barriers for electrons failed the same check (1.6 eV off, no better than no change), and oxynitrides, the interface's own dipole and the other properties are unchecked.", "properties": {"barrier for holes": {"bar": "missed, with an error in a change of 0.63 eV, where 0.5 was allowed and predicting no change gives 1.03", "least_change_taken_as_resolved": "0.65 eV"}}, "failed": {"barrier for electrons": "an error in a change of 1.63 eV, against a bar of 0.50 and 1.60 for predicting no change"}}, "known_limit": "Against 12 measured cases on GaN and SiC, ten of this method's conduction edges were within about 0.8 eV, as often high as low. MgO's was about 3 eV too low, and that of an oxide of Al and Ti 1.5 eV too high. So a change in the barrier for electrons between insulators was no better than predicting none. Where our DFT code holds a lanthanide's 4f shell in the core, it uses pslibrary's PAW files with an added f projector. That projector was set by agreement with VASP, so a repeat in VASP isn't wholly independent.", "caveats": ["The learned potential treated Pr as La. DFT has Pr with its 4f shell in the core, so the edges leave out any 4f levels.", "By our own rule, a cell is partly crystallised if its cations' strongest Bragg peak is over half a perfect crystal's. Glassy ones have 0.15 to 0.4 of it, and some lie between.", "The hybrid's gaps of these glasses can miss those of real films by about 2 eV either way. Silica's is 9.9 eV against a measured 8.9 (Afanas'ev and Stesmans, 2000), and MgO's barriers on GaN are 2.3 eV for holes and 0.1 for electrons, against a measured 1.2 and 2.8 (Supardan and colleagues, 2019)."], "quench_ps": 13.8, "partly_crystallised": false, "strongest_bragg_peak_of_the_cations": 0.283, "barriers_ev": {"electrons": 1.027, "holes": 0.974}, "r2scan_gap_at_one_k_point_ev": 2.328, "largest_force_left_ev_angstrom": 0.099, "structure_from_learned_potential": {"lattice_angstrom": [[9.567, 5.524, 0.0], [-9.567, 5.524, 0.0], [0.0, 0.0, 47.296]], "sites_fractional": [["Ga", 0.9982, 0.4982, 0.5945], ["Ga", 0.1665, 0.8318, 0.5859], ["Ga", 0.0022, 0.0002, 0.5898], ["Ga", 0.1537, 0.3251, 0.5918], ["Ga", 0.3341, 0.6608, 0.5969], ["Ga", 0.3307, 0.1697, 0.596], ["Ga", 0.5021, 0.5005, 0.5909], ["Ga", 0.6618, 0.8309, 0.5902], ["Ga", 0.4972, 0.999, 0.5962], ["Ga", 0.6719, 0.3383, 0.5959], ["Ga", 0.8286, 0.6683, 0.5943], ["Ga", 0.8266, 0.1656, 0.5897], ["N", 0.1685, 0.6644, 0.5809], ["N", 0.3316, 0.0028, 0.5806], ["N", 0.1683, 0.1667, 0.5787], ["N", 0.3277, 0.4945, 0.5803], ["N", 0.493, 0.8314, 0.5805], ["N", 0.5007, 0.3303, 0.5807], ["N", 0.6669, 0.6675, 0.5779], ["N", 0.8323, 0.9988, 0.578], ["N", 0.6583, 0.166, 0.5799], ["N", 0.8349, 0.5044, 0.5805], ["N", 0.9983, 0.8296, 0.5789], ["N", 0.9939, 0.334, 0.5783], ["Ga", 0.1672, 0.664, 0.5383], ["Ga", 0.3356, 0.003, 0.5384], ["Ga", 0.1683, 0.1674, 0.5379], ["Ga", 0.3327, 0.4997, 0.5387], ["Ga", 0.498, 0.8332, 0.5389], ["Ga", 0.5006, 0.3323, 0.5391], ["Ga", 0.6671, 0.6667, 0.5374], ["Ga", 0.8329, 0.9999, 0.5373], ["Ga", 0.6645, 0.1669, 0.5387], ["Ga", 0.8331, 0.5001, 0.5391], ["Ga", 0.9979, 0.832, 0.5372], ["Ga", 0.9995, 0.3338, 0.5376], ["N", 0.0, 0.5, 0.5248], ["N", 0.1667, 0.8333, 0.5248], ["N", 0.0, 0.0, 0.5248], ["N", 0.1667, 0.3333, 0.5248], ["N", 0.3333, 0.6667, 0.5248], ["N", 0.3333, 0.1667, 0.5248], ["N", 0.5, 0.5, 0.5248], ["N", 0.6667, 0.8333, 0.5248], ["N", 0.5, 0.0, 0.5248], ["N", 0.6667, 0.3333, 0.5248], ["N", 0.8333, 0.6667, 0.5248], ["N", 0.8333, 0.1667, 0.5248], ["Ga", 0.0, 0.5, 0.4834], ["Ga", 0.1667, 0.8333, 0.4834], ["Ga", 0.0, 0.0, 0.4834], ["Ga", 0.1667, 0.3333, 0.4834], ["Ga", 0.3333, 0.6667, 0.4834], ["Ga", 0.3333, 0.1667, 0.4834], ["Ga", 0.5, 0.5, 0.4834], ["Ga", 0.6667, 0.8333, 0.4834], ["Ga", 0.5, 0.0, 0.4834], ["Ga", 0.6667, 0.3333, 0.4834], ["Ga", 0.8333, 0.6667, 0.4834], ["Ga", 0.8333, 0.1667, 0.4834], ["N", 0.1667, 0.6667, 0.4699], ["N", 0.3333, 1.0, 0.4699], ["N", 0.1667, 0.1667, 0.4699], ["N", 0.3333, 0.5, 0.4699], ["N", 0.5, 0.8333, 0.4699], ["N", 0.5, 0.3333, 0.4699], ["N", 0.6667, 0.6667, 0.4699], ["N", 0.8333, 1.0, 0.4699], ["N", 0.6667, 0.1667, 0.4699], ["N", 0.8333, 0.5, 0.4699], ["N", 0.0, 0.8333, 0.4699], ["N", 1.0, 0.3333, 0.4699], ["Ga", 0.1667, 0.6667, 0.4285], ["Ga", 0.3333, 1.0, 0.4285], ["Ga", 0.1667, 0.1667, 0.4285], ["Ga", 0.3333, 0.5, 0.4285], ["Ga", 0.5, 0.8333, 0.4285], ["Ga", 0.5, 0.3333, 0.4285], ["Ga", 0.6667, 0.6667, 0.4285], ["Ga", 0.8333, 1.0, 0.4285], ["Ga", 0.6667, 0.1667, 0.4285], ["Ga", 0.8333, 0.5, 0.4285], ["Ga", 0.0, 0.8333, 0.4285], ["Ga", 1.0, 0.3333, 0.4285], ["N", 0.0, 0.5, 0.415], ["N", 0.1667, 0.8333, 0.415], ["N", 0.0, 0.0, 0.415], ["N", 0.1667, 0.3333, 0.415], ["N", 0.3333, 0.6667, 0.415], ["N", 0.3333, 0.1667, 0.415], ["N", 0.5, 0.5, 0.415], ["N", 0.6667, 0.8333, 0.415], ["N", 0.5, 0.0, 0.415], ["N", 0.6667, 0.3333, 0.415], ["N", 0.8333, 0.6667, 0.415], ["N", 0.8333, 0.1667, 0.415], ["Ga", 0.0, 0.5, 0.3736], ["Ga", 0.1667, 0.8333, 0.3736], ["Ga", 0.0, 0.0, 0.3736], ["Ga", 0.1667, 0.3333, 0.3736], ["Ga", 0.3333, 0.6667, 0.3736], ["Ga", 0.3333, 0.1667, 0.3736], ["Ga", 0.5, 0.5, 0.3736], ["Ga", 0.6667, 0.8333, 0.3736], ["Ga", 0.5, 0.0, 0.3736], ["Ga", 0.6667, 0.3333, 0.3736], ["Ga", 0.8333, 0.6667, 0.3736], ["Ga", 0.8333, 0.1667, 0.3736], ["N", 0.1667, 0.6667, 0.36], ["N", 0.3333, 1.0, 0.36], ["N", 0.1667, 0.1667, 0.36], ["N", 0.3333, 0.5, 0.36], ["N", 0.5, 0.8333, 0.36], ["N", 0.5, 0.3333, 0.36], ["N", 0.6667, 0.6667, 0.36], ["N", 0.8333, 1.0, 0.36], ["N", 0.6667, 0.1667, 0.36], ["N", 0.8333, 0.5, 0.36], ["N", 0.0, 0.8333, 0.36], ["N", 1.0, 0.3333, 0.36], ["H", 0.3333, 1.0, 0.3385], ["H", 0.1667, 0.1667, 0.3385], ["H", 0.3333, 0.5, 0.3385], ["H", 0.5, 0.8333, 0.3385], ["H", 0.6667, 0.6667, 0.3385], ["H", 0.6667, 0.1667, 0.3385], ["H", 0.8333, 0.5, 0.3385], ["H", 0.0, 0.8333, 0.3385], ["H", 1.0, 0.3333, 0.3385], ["Ga", 0.0015, 0.5004, 0.9991], ["Ga", 0.1681, 0.8304, 0.0013], ["Ga", 0.0007, 0.0005, 0.002], ["Ga", 0.1723, 0.3362, 0.0095], ["Ga", 0.3299, 0.6613, 0.9971], ["Ga", 0.3337, 0.1656, 0.0001], ["Ga", 0.5051, 0.4982, 0.9993], ["Ga", 0.6633, 0.8346, 0.9976], ["Ga", 0.5, 0.0089, 0.9976], ["Ga", 0.6699, 0.3314, 0.0078], ["Ga", 0.835, 0.6711, 0.9965], ["Ga", 0.8355, 0.1656, 0.0005], ["N", 0.1672, 0.6633, 0.0135], ["N", 0.3334, 0.001, 0.0139], ["N", 0.1697, 0.1674, 0.0152], ["N", 0.3414, 0.5017, 0.0146], ["N", 0.4959, 0.8357, 0.0109], ["N", 0.5008, 0.3299, 0.014], ["N", 0.6681, 0.6692, 0.0121], ["N", 0.8313, 0.9972, 0.0136], ["N", 0.6709, 0.1658, 0.0151], ["N", 0.8347, 0.5035, 0.0128], ["N", 0.9999, 0.8318, 0.0138], ["N", 0.0027, 0.3344, 0.0142], ["Ga", 0.1677, 0.6665, 0.0546], ["Ga", 0.3338, 0.9998, 0.0548], ["Ga", 0.167, 0.1645, 0.0565], ["Ga", 0.3371, 0.5035, 0.0559], ["Ga", 0.4995, 0.8338, 0.0533], ["Ga", 0.4983, 0.333, 0.0558], ["Ga", 0.6681, 0.6682, 0.0538], ["Ga", 0.8322, 0.9986, 0.0548], ["Ga", 0.6664, 0.1642, 0.0561], ["Ga", 0.8356, 0.5033, 0.0552], ["Ga", 0.9997, 0.8322, 0.0548], ["Ga", 0.9981, 0.3335, 0.0559], ["N", 0.0, 0.5, 0.0684], ["N", 0.1667, 0.8333, 0.0684], ["N", 0.0, 0.0, 0.0684], ["N", 0.1667, 0.3333, 0.0684], ["N", 0.3333, 0.6667, 0.0684], ["N", 0.3333, 0.1667, 0.0684], ["N", 0.5, 0.5, 0.0684], ["N", 0.6667, 0.8333, 0.0684], ["N", 0.5, 0.0, 0.0684], ["N", 0.6667, 0.3333, 0.0684], ["N", 0.8333, 0.6667, 0.0684], ["N", 0.8333, 0.1667, 0.0684], ["Ga", 0.0, 0.5, 0.1098], ["Ga", 0.1667, 0.8333, 0.1098], ["Ga", 0.0, 0.0, 0.1098], ["Ga", 0.1667, 0.3333, 0.1098], ["Ga", 0.3333, 0.6667, 0.1098], ["Ga", 0.3333, 0.1667, 0.1098], ["Ga", 0.5, 0.5, 0.1098], ["Ga", 0.6667, 0.8333, 0.1098], ["Ga", 0.5, 0.0, 0.1098], ["Ga", 0.6667, 0.3333, 0.1098], ["Ga", 0.8333, 0.6667, 0.1098], ["Ga", 0.8333, 0.1667, 0.1098], ["N", 0.1667, 0.6667, 0.1234], ["N", 0.3333, 1.0, 0.1234], ["N", 0.1667, 0.1667, 0.1234], ["N", 0.3333, 0.5, 0.1234], ["N", 0.5, 0.8333, 0.1234], ["N", 0.5, 0.3333, 0.1234], ["N", 0.6667, 0.6667, 0.1234], ["N", 0.8333, 1.0, 0.1234], ["N", 0.6667, 0.1667, 0.1234], ["N", 0.8333, 0.5, 0.1234], ["N", 0.0, 0.8333, 0.1234], ["N", 1.0, 0.3333, 0.1234], ["Ga", 0.1667, 0.6667, 0.1647], ["Ga", 0.3333, 1.0, 0.1647], ["Ga", 0.1667, 0.1667, 0.1647], ["Ga", 0.3333, 0.5, 0.1647], ["Ga", 0.5, 0.8333, 0.1647], ["Ga", 0.5, 0.3333, 0.1647], ["Ga", 0.6667, 0.6667, 0.1647], ["Ga", 0.8333, 1.0, 0.1647], ["Ga", 0.6667, 0.1667, 0.1647], ["Ga", 0.8333, 0.5, 0.1647], ["Ga", 0.0, 0.8333, 0.1647], ["Ga", 1.0, 0.3333, 0.1647], ["N", 0.0, 0.5, 0.1783], ["N", 0.1667, 0.8333, 0.1783], ["N", 0.0, 0.0, 0.1783], ["N", 0.1667, 0.3333, 0.1783], ["N", 0.3333, 0.6667, 0.1783], ["N", 0.3333, 0.1667, 0.1783], ["N", 0.5, 0.5, 0.1783], ["N", 0.6667, 0.8333, 0.1783], ["N", 0.5, 0.0, 0.1783], ["N", 0.6667, 0.3333, 0.1783], ["N", 0.8333, 0.6667, 0.1783], ["N", 0.8333, 0.1667, 0.1783], ["Ga", 0.0, 0.5, 0.2197], ["Ga", 0.1667, 0.8333, 0.2197], ["Ga", 0.0, 0.0, 0.2197], ["Ga", 0.1667, 0.3333, 0.2197], ["Ga", 0.3333, 0.6667, 0.2197], ["Ga", 0.3333, 0.1667, 0.2197], ["Ga", 0.5, 0.5, 0.2197], ["Ga", 0.6667, 0.8333, 0.2197], ["Ga", 0.5, 0.0, 0.2197], ["Ga", 0.6667, 0.3333, 0.2197], ["Ga", 0.8333, 0.6667, 0.2197], ["Ga", 0.8333, 0.1667, 0.2197], ["N", 0.1667, 0.6667, 0.2332], ["N", 0.3333, 1.0, 0.2332], ["N", 0.1667, 0.1667, 0.2332], ["N", 0.3333, 0.5, 0.2332], ["N", 0.5, 0.8333, 0.2332], ["N", 0.5, 0.3333, 0.2332], ["N", 0.6667, 0.6667, 0.2332], ["N", 0.8333, 1.0, 0.2332], ["N", 0.6667, 0.1667, 0.2332], ["N", 0.8333, 0.5, 0.2332], ["N", 0.0, 0.8333, 0.2332], ["N", 1.0, 0.3333, 0.2332], ["H", 0.3333, 1.0, 0.2548], ["H", 0.1667, 0.1667, 0.2548], ["H", 0.3333, 0.5, 0.2548], ["H", 0.5, 0.8333, 0.2548], ["H", 0.6667, 0.6667, 0.2548], ["H", 0.6667, 0.1667, 0.2548], ["H", 0.8333, 0.5, 0.2548], ["H", 0.0, 0.8333, 0.2548], ["H", 1.0, 0.3333, 0.2548], ["O", 0.0301, 0.0232, 0.9638], ["O", 0.7533, 0.8269, 0.8873], ["Pr", 0.8835, 0.7691, 0.747], ["Ga", 0.9164, 0.5241, 0.7943], ["Pr", 0.6456, 0.6756, 0.6619], ["Pr", 0.3382, 0.8047, 0.6672], ["O", 0.8815, 0.3345, 0.7837], ["O", 0.097, 0.6072, 0.8071], ["Ga", 0.039, 0.3176, 0.7706], ["Ga", 0.1433, 0.4916, 0.7132], ["Pr", 0.515, 0.7225, 0.7399], ["O", 0.3327, 0.0361, 0.6905], ["O", 0.3075, 0.599, 0.961], ["O", 0.2093, 0.4918, 0.8557], ["O", 0.3213, 0.1791, 0.6355], ["O", 0.7482, 0.9273, 0.7285], ["O", 0.6901, 0.7414, 0.7758], ["O", 0.0068, 0.4947, 0.6333], ["O", 0.0405, 0.4705, 0.9039], ["Pr", 0.3185, 0.0845, 0.7388], ["Pr", 0.2018, 0.9459, 0.8739], ["O", 0.0569, 0.0045, 0.7184], ["O", 0.5218, 0.5201, 0.6291], ["Ga", 0.5774, 0.4567, 0.7179], ["Ga", 0.233, 0.5818, 0.8905], ["Ga", 0.8361, 0.9962, 0.6379], ["O", 0.807, 0.1389, 0.628], ["O", 0.5292, 0.0863, 0.9621], ["O", 0.269, 0.4408, 0.9095], ["O", 0.4024, 0.9682, 0.8502], ["O", 0.5397, 0.479, 0.8945], ["O", 0.7507, 0.6138, 0.7053], ["Pr", 0.7104, 0.6418, 0.8594], ["Pr", 0.5481, 0.3873, 0.7901], ["Ga", 0.7808, 0.901, 0.7965], ["O", 0.1137, 0.2928, 0.6299], ["O", 0.5992, 0.2009, 0.8095], ["O", 0.7052, 0.1568, 0.6939], ["Pr", 0.524, 0.1976, 0.6623], ["Ga", 0.1731, 0.9937, 0.95], ["O", 0.6579, 0.8406, 0.9581], ["O", 0.4145, 0.7349, 0.8968], ["O", 0.8745, 0.6163, 0.8826], ["O", 0.8251, 0.6865, 0.6332], ["O", 0.4727, 0.7665, 0.8334], ["Pr", 0.9075, 0.5829, 0.6627], ["Pr", 0.6698, 0.0564, 0.9307], ["O", 0.3882, 0.7232, 0.7777], ["O", 0.7155, 0.0248, 0.8032], ["Pr", 0.1892, 0.7222, 0.7583], ["O", 0.8646, 0.8865, 0.8287], ["O", 0.9369, 0.0022, 0.7722], ["O", 0.5772, 0.3059, 0.7364], ["Pr", 0.9512, 0.2948, 0.6619], ["Pr", 0.4814, 0.6182, 0.9314], ["O", 0.2755, 0.6794, 0.7131], ["Pr", 0.8664, 0.0514, 0.8642], ["O", 0.4644, 0.9942, 0.6345], ["O", 0.169, 0.7171, 0.8814], ["O", 0.4923, 0.4006, 0.6837], ["Pr", 0.3119, 0.548, 0.8127], ["Pr", 0.5196, 0.2999, 0.9321], ["Pr", 0.1239, 0.9991, 0.6687], ["O", 0.8506, 0.6869, 0.9578], ["Ga", 0.7707, 0.2102, 0.8112], ["O", 0.3357, 0.6421, 0.6356], ["O", 0.5173, 0.4725, 0.9616], ["O", 0.8676, 0.0271, 0.6762], ["Pr", 0.0113, 0.6496, 0.9284], ["Pr", 0.3212, 0.3397, 0.8713], ["O", 0.1111, 0.7905, 0.6645], ["O", 0.1756, 0.8376, 0.9625], ["O", 0.5511, 0.815, 0.6878], ["O", 0.3872, 0.17, 0.89], ["Pr", 0.1243, 0.0733, 0.8037], ["O", 0.3433, 0.1896, 0.7836], ["O", 0.1112, 0.881, 0.767], ["O", 0.0908, 0.9166, 0.9158], ["O", 0.9917, 0.9889, 0.6284], ["O", 0.4986, 0.5074, 0.7463], ["O", 0.7896, 0.5077, 0.8207], ["O", 0.1281, 0.2896, 0.7988], ["Pr", 0.3164, 0.4006, 0.6533], ["O", 0.6729, 0.8405, 0.6292], ["O", 0.1436, 0.4833, 0.7525], ["O", 0.635, 0.0126, 0.8778], ["O", 0.1646, 0.378, 0.6891], ["Ga", 0.7028, 0.9884, 0.6952], ["O", 0.8938, 0.5666, 0.7581], ["Pr", 0.0534, 0.3305, 0.9377], ["Pr", 0.8591, 0.8781, 0.931], ["Ga", 0.937, 0.0546, 0.7341], ["O", 0.6751, 0.2524, 0.9101], ["O", 0.8472, 0.1731, 0.9625], ["Pr", 0.9829, 0.5169, 0.857], ["O", 0.9919, 0.4841, 0.9611], ["O", 0.7022, 0.3562, 0.6346], ["O", 0.1401, 0.1064, 0.8528], ["O", 0.9137, 0.1131, 0.9099], ["O", 0.9488, 0.2224, 0.7379], ["O", 0.8389, 0.2584, 0.8469], ["O", 0.4611, 0.4512, 0.8288], ["Ga", 0.4731, 0.852, 0.8663], ["Pr", 0.7937, 0.3219, 0.7329], ["O", 0.3977, 0.9507, 0.7553], ["Pr", 0.4692, 0.944, 0.8022], ["Pr", 0.5946, 0.1964, 0.8654], ["O", 0.3168, 0.164, 0.9608], ["O", 0.9652, 0.4616, 0.7004]]}, "structure_after_r2scan": {"lattice_angstrom": [[9.567, 5.524, 0.0], [-9.567, 5.524, 0.0], [0.0, 0.0, 47.296]], "sites_fractional": [["Ga", 0.9976, 0.4977, 0.5946], ["Ga", 0.1661, 0.832, 0.587], ["Ga", 0.003, 0.0012, 0.5908], ["Ga", 0.1544, 0.3262, 0.5922], ["Ga", 0.334, 0.6613, 0.5974], ["Ga", 0.3309, 0.1697, 0.5964], ["Ga", 0.5013, 0.5016, 0.5915], ["Ga", 0.6629, 0.8324, 0.5911], ["Ga", 0.4979, 0.9997, 0.5967], ["Ga", 0.6718, 0.3396, 0.5965], ["Ga", 0.8282, 0.6692, 0.5946], ["Ga", 0.8276, 0.1669, 0.5904], ["N", 0.1681, 0.6647, 0.5811], ["N", 0.3319, 0.0029, 0.581], ["N", 0.1687, 0.1671, 0.579], ["N", 0.3277, 0.4956, 0.5803], ["N", 0.4941, 0.8323, 0.5808], ["N", 0.5005, 0.3315, 0.581], ["N", 0.6663, 0.6683, 0.5783], ["N", 0.8334, 0.9999, 0.5784], ["N", 0.6592, 0.1671, 0.5803], ["N", 0.8347, 0.5053, 0.5806], ["N", 0.9983, 0.8307, 0.5792], ["N", 0.9945, 0.3341, 0.5783], ["Ga", 0.1672, 0.6642, 0.5387], ["Ga", 0.3355, 0.003, 0.5387], ["Ga", 0.1683, 0.1675, 0.5382], ["Ga", 0.3325, 0.4998, 0.539], ["Ga", 0.4982, 0.8333, 0.5393], ["Ga", 0.5005, 0.3325, 0.5395], ["Ga", 0.6671, 0.6669, 0.5378], ["Ga", 0.8331, 1.0, 0.5377], ["Ga", 0.6646, 0.1671, 0.5391], ["Ga", 0.8331, 0.5003, 0.5394], ["Ga", 0.998, 0.8322, 0.5376], ["Ga", 0.9995, 0.3337, 0.5379], ["N", 0.0, 0.5, 0.5248], ["N", 0.1667, 0.8333, 0.5248], ["N", 0.0, 0.0, 0.5248], ["N", 0.1667, 0.3333, 0.5248], ["N", 0.3333, 0.6667, 0.5248], ["N", 0.3333, 0.1667, 0.5248], ["N", 0.5, 0.5, 0.5248], ["N", 0.6667, 0.8333, 0.5248], ["N", 0.5, 0.0, 0.5248], ["N", 0.6667, 0.3333, 0.5248], ["N", 0.8333, 0.6667, 0.5248], ["N", 0.8333, 0.1667, 0.5248], ["Ga", 0.0, 0.5, 0.4834], ["Ga", 0.1667, 0.8333, 0.4834], ["Ga", 0.0, 0.0, 0.4834], ["Ga", 0.1667, 0.3333, 0.4834], ["Ga", 0.3333, 0.6667, 0.4834], ["Ga", 0.3333, 0.1667, 0.4834], ["Ga", 0.5, 0.5, 0.4834], ["Ga", 0.6667, 0.8333, 0.4834], ["Ga", 0.5, 0.0, 0.4834], ["Ga", 0.6667, 0.3333, 0.4834], ["Ga", 0.8333, 0.6667, 0.4834], ["Ga", 0.8333, 0.1667, 0.4834], ["N", 0.1667, 0.6667, 0.4699], ["N", 0.3333, 1.0, 0.4699], ["N", 0.1667, 0.1667, 0.4699], ["N", 0.3333, 0.5, 0.4699], ["N", 0.5, 0.8333, 0.4699], ["N", 0.5, 0.3333, 0.4699], ["N", 0.6667, 0.6667, 0.4699], ["N", 0.8333, 1.0, 0.4699], ["N", 0.6667, 0.1667, 0.4699], ["N", 0.8333, 0.5, 0.4699], ["N", 0.0, 0.8333, 0.4699], ["N", 1.0, 0.3333, 0.4699], ["Ga", 0.1667, 0.6667, 0.4285], ["Ga", 0.3333, 1.0, 0.4285], ["Ga", 0.1667, 0.1667, 0.4285], ["Ga", 0.3333, 0.5, 0.4285], ["Ga", 0.5, 0.8333, 0.4285], ["Ga", 0.5, 0.3333, 0.4285], ["Ga", 0.6667, 0.6667, 0.4285], ["Ga", 0.8333, 1.0, 0.4285], ["Ga", 0.6667, 0.1667, 0.4285], ["Ga", 0.8333, 0.5, 0.4285], ["Ga", 0.0, 0.8333, 0.4285], ["Ga", 1.0, 0.3333, 0.4285], ["N", 0.0, 0.5, 0.415], ["N", 0.1667, 0.8333, 0.415], ["N", 0.0, 0.0, 0.415], ["N", 0.1667, 0.3333, 0.415], ["N", 0.3333, 0.6667, 0.415], ["N", 0.3333, 0.1667, 0.415], ["N", 0.5, 0.5, 0.415], ["N", 0.6667, 0.8333, 0.415], ["N", 0.5, 0.0, 0.415], ["N", 0.6667, 0.3333, 0.415], ["N", 0.8333, 0.6667, 0.415], ["N", 0.8333, 0.1667, 0.415], ["Ga", 0.0, 0.5, 0.3736], ["Ga", 0.1667, 0.8333, 0.3736], ["Ga", 0.0, 0.0, 0.3736], ["Ga", 0.1667, 0.3333, 0.3736], ["Ga", 0.3333, 0.6667, 0.3736], ["Ga", 0.3333, 0.1667, 0.3736], ["Ga", 0.5, 0.5, 0.3736], ["Ga", 0.6667, 0.8333, 0.3736], ["Ga", 0.5, 0.0, 0.3736], ["Ga", 0.6667, 0.3333, 0.3736], ["Ga", 0.8333, 0.6667, 0.3736], ["Ga", 0.8333, 0.1667, 0.3736], ["N", 0.1667, 0.6667, 0.36], ["N", 0.3333, 1.0, 0.36], ["N", 0.1667, 0.1667, 0.36], ["N", 0.3333, 0.5, 0.36], ["N", 0.5, 0.8333, 0.36], ["N", 0.5, 0.3333, 0.36], ["N", 0.6667, 0.6667, 0.36], ["N", 0.8333, 1.0, 0.36], ["N", 0.6667, 0.1667, 0.36], ["N", 0.8333, 0.5, 0.36], ["N", 0.0, 0.8333, 0.36], ["N", 1.0, 0.3333, 0.36], ["H", 0.3333, 1.0, 0.3385], ["H", 0.1667, 0.1667, 0.3385], ["H", 0.3333, 0.5, 0.3385], ["H", 0.5, 0.8333, 0.3385], ["H", 0.6667, 0.6667, 0.3385], ["H", 0.6667, 0.1667, 0.3385], ["H", 0.8333, 0.5, 0.3385], ["H", 0.0, 0.8333, 0.3385], ["H", 1.0, 0.3333, 0.3385], ["Ga", 0.0014, 0.5009, 0.9981], ["Ga", 0.1683, 0.8298, 0.0006], ["Ga", 0.0007, 0.0009, 0.0016], ["Ga", 0.1735, 0.3376, 0.0086], ["Ga", 0.3304, 0.6603, 0.9968], ["Ga", 0.3339, 0.1657, 0.9995], ["Ga", 0.506, 0.4982, 0.9987], ["Ga", 0.6633, 0.8342, 0.9966], ["Ga", 0.5004, 0.0095, 0.9975], ["Ga", 0.6695, 0.3308, 0.0066], ["Ga", 0.8357, 0.6717, 0.9957], ["Ga", 0.8359, 0.1659, 0.0002], ["N", 0.1676, 0.6631, 0.0132], ["N", 0.3331, 0.0009, 0.0137], ["N", 0.1702, 0.1683, 0.0148], ["N", 0.343, 0.5019, 0.0146], ["N", 0.4967, 0.8358, 0.0107], ["N", 0.5006, 0.3296, 0.0138], ["N", 0.669, 0.6697, 0.0118], ["N", 0.8311, 0.9967, 0.0133], ["N", 0.6715, 0.1663, 0.0151], ["N", 0.8346, 0.5035, 0.0124], ["N", 0.0007, 0.8322, 0.0135], ["N", 0.0035, 0.3354, 0.0139], ["Ga", 0.1676, 0.6664, 0.0542], ["Ga", 0.3337, 0.9997, 0.0545], ["Ga", 0.1671, 0.1649, 0.056], ["Ga", 0.3372, 0.5033, 0.0556], ["Ga", 0.4996, 0.8339, 0.0529], ["Ga", 0.4985, 0.333, 0.0553], ["Ga", 0.6682, 0.6684, 0.0533], ["Ga", 0.8319, 0.9983, 0.0544], ["Ga", 0.6665, 0.1646, 0.0558], ["Ga", 0.8353, 0.5033, 0.0545], ["Ga", 0.9997, 0.8321, 0.0544], ["Ga", 0.9984, 0.3338, 0.0554], ["N", 0.0, 0.5, 0.0684], ["N", 0.1667, 0.8333, 0.0684], ["N", 0.0, 0.0, 0.0684], ["N", 0.1667, 0.3333, 0.0684], ["N", 0.3333, 0.6667, 0.0684], ["N", 0.3333, 0.1667, 0.0684], ["N", 0.5, 0.5, 0.0684], ["N", 0.6667, 0.8333, 0.0684], ["N", 0.5, 0.0, 0.0684], ["N", 0.6667, 0.3333, 0.0684], ["N", 0.8333, 0.6667, 0.0684], ["N", 0.8333, 0.1667, 0.0684], ["Ga", 0.0, 0.5, 0.1098], ["Ga", 0.1667, 0.8333, 0.1098], ["Ga", 0.0, 0.0, 0.1098], ["Ga", 0.1667, 0.3333, 0.1098], ["Ga", 0.3333, 0.6667, 0.1098], ["Ga", 0.3333, 0.1667, 0.1098], ["Ga", 0.5, 0.5, 0.1098], ["Ga", 0.6667, 0.8333, 0.1098], ["Ga", 0.5, 0.0, 0.1098], ["Ga", 0.6667, 0.3333, 0.1098], ["Ga", 0.8333, 0.6667, 0.1098], ["Ga", 0.8333, 0.1667, 0.1098], ["N", 0.1667, 0.6667, 0.1234], ["N", 0.3333, 1.0, 0.1234], ["N", 0.1667, 0.1667, 0.1234], ["N", 0.3333, 0.5, 0.1234], ["N", 0.5, 0.8333, 0.1234], ["N", 0.5, 0.3333, 0.1234], ["N", 0.6667, 0.6667, 0.1234], ["N", 0.8333, 1.0, 0.1234], ["N", 0.6667, 0.1667, 0.1234], ["N", 0.8333, 0.5, 0.1234], ["N", 0.0, 0.8333, 0.1234], ["N", 1.0, 0.3333, 0.1234], ["Ga", 0.1667, 0.6667, 0.1647], ["Ga", 0.3333, 1.0, 0.1647], ["Ga", 0.1667, 0.1667, 0.1647], ["Ga", 0.3333, 0.5, 0.1647], ["Ga", 0.5, 0.8333, 0.1647], ["Ga", 0.5, 0.3333, 0.1647], ["Ga", 0.6667, 0.6667, 0.1647], ["Ga", 0.8333, 1.0, 0.1647], ["Ga", 0.6667, 0.1667, 0.1647], ["Ga", 0.8333, 0.5, 0.1647], ["Ga", 0.0, 0.8333, 0.1647], ["Ga", 1.0, 0.3333, 0.1647], ["N", 0.0, 0.5, 0.1783], ["N", 0.1667, 0.8333, 0.1783], ["N", 0.0, 0.0, 0.1783], ["N", 0.1667, 0.3333, 0.1783], ["N", 0.3333, 0.6667, 0.1783], ["N", 0.3333, 0.1667, 0.1783], ["N", 0.5, 0.5, 0.1783], ["N", 0.6667, 0.8333, 0.1783], ["N", 0.5, 0.0, 0.1783], ["N", 0.6667, 0.3333, 0.1783], ["N", 0.8333, 0.6667, 0.1783], ["N", 0.8333, 0.1667, 0.1783], ["Ga", 0.0, 0.5, 0.2197], ["Ga", 0.1667, 0.8333, 0.2197], ["Ga", 0.0, 0.0, 0.2197], ["Ga", 0.1667, 0.3333, 0.2197], ["Ga", 0.3333, 0.6667, 0.2197], ["Ga", 0.3333, 0.1667, 0.2197], ["Ga", 0.5, 0.5, 0.2197], ["Ga", 0.6667, 0.8333, 0.2197], ["Ga", 0.5, 0.0, 0.2197], ["Ga", 0.6667, 0.3333, 0.2197], ["Ga", 0.8333, 0.6667, 0.2197], ["Ga", 0.8333, 0.1667, 0.2197], ["N", 0.1667, 0.6667, 0.2332], ["N", 0.3333, 1.0, 0.2332], ["N", 0.1667, 0.1667, 0.2332], ["N", 0.3333, 0.5, 0.2332], ["N", 0.5, 0.8333, 0.2332], ["N", 0.5, 0.3333, 0.2332], ["N", 0.6667, 0.6667, 0.2332], ["N", 0.8333, 1.0, 0.2332], ["N", 0.6667, 0.1667, 0.2332], ["N", 0.8333, 0.5, 0.2332], ["N", 0.0, 0.8333, 0.2332], ["N", 1.0, 0.3333, 0.2332], ["H", 0.3333, 1.0, 0.2548], ["H", 0.1667, 0.1667, 0.2548], ["H", 0.3333, 0.5, 0.2548], ["H", 0.5, 0.8333, 0.2548], ["H", 0.6667, 0.6667, 0.2548], ["H", 0.6667, 0.1667, 0.2548], ["H", 0.8333, 0.5, 0.2548], ["H", 0.0, 0.8333, 0.2548], ["H", 1.0, 0.3333, 0.2548], ["O", 0.0303, 0.0248, 0.9636], ["O", 0.743, 0.8218, 0.8875], ["Pr", 0.8921, 0.7754, 0.7461], ["Ga", 0.9194, 0.5264, 0.7931], ["Pr", 0.6435, 0.6763, 0.662], ["Pr", 0.3405, 0.8067, 0.6676], ["O", 0.8815, 0.3355, 0.783], ["O", 0.098, 0.607, 0.8071], ["Ga", 0.0415, 0.3203, 0.7698], ["Ga", 0.1477, 0.4997, 0.7127], ["Pr", 0.5213, 0.7284, 0.7403], ["O", 0.335, 0.0321, 0.6911], ["O", 0.3076, 0.5947, 0.9612], ["O", 0.2076, 0.4919, 0.8557], ["O", 0.3225, 0.1784, 0.6362], ["O", 0.7434, 0.9362, 0.7294], ["O", 0.6996, 0.7465, 0.7746], ["O", 0.0006, 0.4882, 0.6332], ["O", 0.0374, 0.4731, 0.9028], ["Pr", 0.3244, 0.081, 0.74], ["Pr", 0.2064, 0.9543, 0.874], ["O", 0.0467, 0.9937, 0.717], ["O", 0.5147, 0.5212, 0.6295], ["Ga", 0.5835, 0.4602, 0.7183], ["Ga", 0.2297, 0.5825, 0.8903], ["Ga", 0.84, 0.0006, 0.6389], ["O", 0.811, 0.1431, 0.6286], ["O", 0.5291, 0.0877, 0.9623], ["O", 0.2649, 0.4373, 0.9096], ["O", 0.4021, 0.9668, 0.8502], ["O", 0.5381, 0.4796, 0.8948], ["O", 0.7537, 0.6203, 0.704], ["Pr", 0.7054, 0.6381, 0.8593], ["Pr", 0.5533, 0.3898, 0.7899], ["Ga", 0.7871, 0.904, 0.796], ["O", 0.1166, 0.2932, 0.63], ["O", 0.6008, 0.2029, 0.8107], ["O", 0.7054, 0.1639, 0.6935], ["Pr", 0.5269, 0.1962, 0.6633], ["Ga", 0.1704, 0.9922, 0.9498], ["O", 0.6562, 0.8384, 0.957], ["O", 0.4109, 0.7329, 0.8973], ["O", 0.8711, 0.6136, 0.8822], ["O", 0.8211, 0.6869, 0.6333], ["O", 0.4784, 0.7674, 0.8342], ["Pr", 0.9058, 0.5819, 0.6619], ["Pr", 0.6699, 0.0591, 0.9304], ["O", 0.3927, 0.7225, 0.7787], ["O", 0.7223, 0.0288, 0.8043], ["Pr", 0.1973, 0.7257, 0.7595], ["O", 0.8655, 0.8879, 0.8288], ["O", 0.9412, 0.0066, 0.7714], ["O", 0.5882, 0.3143, 0.7381], ["Pr", 0.9585, 0.2985, 0.6625], ["Pr", 0.4804, 0.6156, 0.9304], ["O", 0.2772, 0.688, 0.7136], ["Pr", 0.8538, 0.0439, 0.8635], ["O", 0.4672, 0.9968, 0.635], ["O", 0.1681, 0.7204, 0.8812], ["O", 0.4968, 0.3946, 0.6843], ["Pr", 0.3151, 0.5482, 0.813], ["Pr", 0.5156, 0.2987, 0.9308], ["Pr", 0.1282, 0.9946, 0.6691], ["O", 0.8519, 0.6904, 0.9571], ["Ga", 0.7735, 0.2153, 0.8114], ["O", 0.3333, 0.6448, 0.636], ["O", 0.5202, 0.4726, 0.9612], ["O", 0.8695, 0.0367, 0.6771], ["Pr", 0.0096, 0.6524, 0.9267], ["Pr", 0.3202, 0.342, 0.8708], ["O", 0.1132, 0.7876, 0.6621], ["O", 0.1742, 0.8361, 0.9619], ["O", 0.5531, 0.8165, 0.6881], ["O", 0.3885, 0.1732, 0.8896], ["Pr", 0.1284, 0.0817, 0.8028], ["O", 0.3462, 0.1953, 0.7832], ["O", 0.1214, 0.89, 0.7661], ["O", 0.0874, 0.9144, 0.9157], ["O", 0.9951, 0.9917, 0.6294], ["O", 0.5046, 0.5132, 0.7461], ["O", 0.7918, 0.5094, 0.8197], ["O", 0.1334, 0.2971, 0.7982], ["Pr", 0.3177, 0.3891, 0.6541], ["O", 0.6765, 0.8456, 0.6299], ["O", 0.1412, 0.4869, 0.7518], ["O", 0.6304, 0.0103, 0.8786], ["O", 0.1741, 0.3865, 0.6894], ["Ga", 0.7013, 0.994, 0.6954], ["O", 0.9046, 0.5737, 0.7568], ["Pr", 0.0468, 0.3314, 0.9361], ["Pr", 0.8599, 0.8813, 0.9301], ["Ga", 0.9352, 0.0555, 0.7331], ["O", 0.6752, 0.2533, 0.9104], ["O", 0.8468, 0.1727, 0.9625], ["Pr", 0.9829, 0.5199, 0.8558], ["O", 0.9891, 0.4863, 0.9602], ["O", 0.6995, 0.3607, 0.635], ["O", 0.1456, 0.1094, 0.852], ["O", 0.9095, 0.1101, 0.91], ["O", 0.9533, 0.2262, 0.7369], ["O", 0.84, 0.2607, 0.8474], ["O", 0.4661, 0.4575, 0.8293], ["Ga", 0.4693, 0.8491, 0.8667], ["Pr", 0.8042, 0.33, 0.7326], ["O", 0.4062, 0.9501, 0.757], ["Pr", 0.4791, 0.9439, 0.8032], ["Pr", 0.5937, 0.1931, 0.8651], ["O", 0.3166, 0.1623, 0.9602], ["O", 0.9682, 0.4652, 0.6989]]}, "definitions": "The barrier for holes is the channel's valence edge less the insulator's, and that for electrons is the insulator's conduction edge less the channel's. By our own rule, the glass's valence edge passes over one filled level for every 20 anions, which in oxides usually puts it 0.2 to 0.7 eV under the highest, and with nitrogen can put it further. Its conduction edge passes over up to as many empty levels that are spread over fewer than ten atoms.", "run_times": ["r²SCAN and HSE06 on the channel's crystal in our DFT code (4 atoms): 11 s on 16 vCPUs (Intel Xeon).", "melt, quench and vibrations of the glass with PET-MAD, 6 runs (100 atoms): 1,234 to 2,004 s each on 4 vCPUs (AMD EPYC, Intel Xeon).", "r²SCAN relaxation of the glass in our DFT code, 6 runs (100 atoms): 270 to 1,003 s each on 16 vCPUs (AMD EPYC, Intel Xeon).", "levels of the glass in our DFT code, once with HSE06 and twice with dielectric-dependent PBE0, 6 runs (100 atoms): 258 to 734 s each on 16 vCPUs (AMD EPYC, Intel Xeon).", "melt and quench of the insulator on the channel with PET-MAD, 10 runs (277 atoms): 893 to 1,693 s each on 16 vCPUs (AMD EPYC, Intel Xeon).", "r²SCAN relaxation of the stack in our DFT code, 10 runs (367 atoms): 499 to 2,370 s each on 16 vCPUs (AMD EPYC, Intel Xeon)."]}